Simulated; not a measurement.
{"material": "amorphous La₁O₀.₉₁N₀.₃₉ on GaSb", "family": "amorphous insulators on silicon, germanium and other cubic channels", "design": {"channel": "GaSb", "host": "La", "guest": null, "share": 0.5, "nitrogen": 0.3}, "what": "one periodic stack of amorphous La₁O₀.₉₁N₀.₃₉ and GaSb(001), with two interfaces", "formula": "Ga48La61N27O63Sb40", "method": "A stack is periodic, with two abrupt interfaces on GaSb(001), and has no native oxide, interlayer, hydrogen or fixed charge. Both of the channel's faces end in Ga. The insulator has just enough extra anions to take the electrons of the faces' cut bonds. The insulator was melted and quenched between the faces by the learned potential PET-MAD, with every mass set to 25 u, under restraints that keep the channel whole, its back bonds free of anions, the anions apart and the film unpolarised. Then r²SCAN relaxed it for up to about eight steps at one k-point, with the channel's inner planes held, and lined up the two sides by the potentials at their atoms. The insulator's edges are medians over 6 cells of the glass alone, which PET-MAD quenched and r²SCAN relaxed. They are from PBE0 with 1/ε∞ of exact exchange, in one snapshot of PET-MAD's zero-point and 300 K vibrations. The channel's edges are HSE06's at r²SCAN's lattice, with the valence edge raised as spin–orbit coupling raises r²SCAN's. The code is our DFT code, but for the channel's lattice and spin–orbit shift and the glass's ε∞, which are VASP's.", "check_against_measurements": {"summary": "This method failed its check, against internal photoemission from one group on 12 channels and photoemission from seven groups on silicon. Between channels, a change in the insulator's conduction edge over the channel's valence edge was 0.68 eV off (root mean square), where 0.5 was allowed and predicting no change gives 0.70. A change of insulator was 0.69 eV off for electrons, against 0.64, and 0.87 for holes, against 0.92. Without silica, both were about twice as far off as predicting no change. Against internal photoemission, the conduction edges of insulators other than silica lay 0.5 eV too low on silicon, on average, and 0.5 eV too high on germanium. Barriers for holes were 0.7 eV too high on average, and Al₂O₃'s and HfO₂'s on silicon 0.9 to 2.3 eV too high. Nine of the alloy channels weren't compared, SiGe among them. The channel's gap, which the barrier for electrons subtracts, is unchecked, as are the density, the permittivity and the bonds.", "properties": {}}, "caveats": ["The potential feels no long-range field, and it sets where the ions near the interface end up, and so the interface's dipole. Melting eight pairs again in r²SCAN moved their mean barriers by up to 0.7 eV, and the standard errors leave that out.", "A stack has a gap if r²SCAN gives it over 0.3 eV at its one k-point. The others are averaged in, and the mean is unsound if they are the majority.", "By our own rule, a cell is partly crystallised if its cations' strongest Bragg peak is over half a perfect crystal's. Glassy ones have 0.15 to 0.4 of it, and some lie between.", "The hybrid's gaps of these glasses can miss those of real films by about 2 eV either way. Silica's is 9.9 eV against a measured 8.9 (Afanas'ev and Stesmans, 2000)."], "this_stack": {"electron_barrier_ev": 1.198, "hole_barrier_ev": 1.087, "r2scan_gap_at_one_k_point_ev": 0.983}, "mean_of_all_stacks": {"electron_barrier_ev": 1.049, "hole_barrier_ev": 1.235, "percent_with_a_gap": 80.0}, "partly_crystallised": false, "strongest_bragg_peak_of_the_cations": 0.333, "mean_atom_of_the_channel_faces": {"bonds_to_insulator_anions": 1.875, "bonds_to_insulator_cations": 0.0, "bonds_along_the_face": 0.0, "share_with_under_four_bonds": 0.125}, "largest_force_left_ev_angstrom": 0.224, "quench_ps": 13.8, "structure_from_learned_potential": {"lattice_angstrom": [[12.272, 0.0, 0.0], [0.0, 12.272, 0.0], [0.0, 0.0, 36.672]], "sites_fractional": [["Ga", 0.9467, 0.9973, 0.4187], ["Ga", 0.2802, 0.2702, 0.4237], ["Ga", 0.9853, 0.4936, 0.4238], ["Ga", 0.2023, 0.701, 0.4319], ["Ga", 0.5302, 0.0023, 0.416], ["Ga", 0.7953, 0.2894, 0.4294], ["Ga", 0.4524, 0.4687, 0.4093], ["Ga", 0.7555, 0.7911, 0.4158], ["Sb", 0.1248, 0.3718, 0.3815], ["Sb", 0.3839, 0.1272, 0.3803], ["Sb", 0.1188, 0.8721, 0.3868], ["Sb", 0.3561, 0.6351, 0.3786], ["Sb", 0.6294, 0.3716, 0.3837], ["Sb", 0.8653, 0.144, 0.3755], ["Sb", 0.6223, 0.8756, 0.3691], ["Sb", 0.8724, 0.63, 0.3797], ["Ga", 0.0047, 0.2532, 0.3351], ["Ga", 0.2488, 0.997, 0.3387], ["Ga", 0.0014, 0.7519, 0.3374], ["Ga", 0.2453, 0.4957, 0.3358], ["Ga", 0.5039, 0.2513, 0.3359], ["Ga", 0.7538, 0.0076, 0.3329], ["Ga", 0.492, 0.7428, 0.333], ["Ga", 0.749, 0.5019, 0.3373], ["Sb", 0.125, 0.125, 0.2928], ["Sb", 0.375, 0.375, 0.2928], ["Sb", 0.125, 0.625, 0.2928], ["Sb", 0.375, 0.875, 0.2928], ["Sb", 0.625, 0.125, 0.2928], ["Sb", 0.875, 0.375, 0.2928], ["Sb", 0.625, 0.625, 0.2928], ["Sb", 0.875, 0.875, 0.2928], ["Ga", 0.0, 0.0, 0.251], ["Ga", 0.25, 0.25, 0.251], ["Ga", 0.0, 0.5, 0.251], ["Ga", 0.25, 0.75, 0.251], ["Ga", 0.5, 0.0, 0.251], ["Ga", 0.75, 0.25, 0.251], ["Ga", 0.5, 0.5, 0.251], ["Ga", 0.75, 0.75, 0.251], ["Sb", 0.125, 0.375, 0.2092], ["Sb", 0.375, 0.125, 0.2092], ["Sb", 0.125, 0.875, 0.2092], ["Sb", 0.375, 0.625, 0.2092], ["Sb", 0.625, 0.375, 0.2092], ["Sb", 0.875, 0.125, 0.2092], ["Sb", 0.625, 0.875, 0.2092], ["Sb", 0.875, 0.625, 0.2092], ["Ga", 0.0, 0.25, 0.1673], ["Ga", 0.25, 0.0, 0.1673], ["Ga", 0.0, 0.75, 0.1673], ["Ga", 0.25, 0.5, 0.1673], ["Ga", 0.5, 0.25, 0.1673], ["Ga", 0.75, 0.0, 0.1673], ["Ga", 0.5, 0.75, 0.1673], ["Ga", 0.75, 0.5, 0.1673], ["Sb", 0.125, 0.125, 0.1255], ["Sb", 0.375, 0.375, 0.1255], ["Sb", 0.125, 0.625, 0.1255], ["Sb", 0.375, 0.875, 0.1255], ["Sb", 0.625, 0.125, 0.1255], ["Sb", 0.875, 0.375, 0.1255], ["Sb", 0.625, 0.625, 0.1255], ["Sb", 0.875, 0.875, 0.1255], ["Ga", 0.0036, 0.9981, 0.0832], ["Ga", 0.2606, 0.2393, 0.0838], ["Ga", 0.9998, 0.5023, 0.0815], ["Ga", 0.2518, 0.7487, 0.0827], ["Ga", 0.5038, 0.9978, 0.0808], ["Ga", 0.7497, 0.2514, 0.0812], ["Ga", 0.5082, 0.4944, 0.0839], ["Ga", 0.7534, 0.748, 0.0822], ["Sb", 0.1398, 0.3684, 0.0437], ["Sb", 0.3877, 0.1297, 0.0352], ["Sb", 0.1304, 0.8781, 0.0401], ["Sb", 0.3875, 0.6211, 0.0417], ["Sb", 0.6349, 0.3887, 0.0375], ["Sb", 0.8878, 0.129, 0.0401], ["Sb", 0.6388, 0.8745, 0.0368], ["Sb", 0.8753, 0.6295, 0.0355], ["Ga", 0.0548, 0.219, 0.9998], ["Ga", 0.2379, 0.0224, 0.9947], ["Ga", 0.9888, 0.7738, 0.9929], ["Ga", 0.2919, 0.4601, 0.0024], ["Ga", 0.4958, 0.2931, 0.9921], ["Ga", 0.7995, 0.9816, 0.9953], ["Ga", 0.5344, 0.7206, 0.9973], ["Ga", 0.7365, 0.5255, 0.9854], ["N", 0.3727, 0.2726, 0.771], ["N", 0.897, 0.2975, 0.7221], ["O", 0.4712, 0.5067, 0.8921], ["N", 0.3394, 0.9744, 0.5145], ["O", 0.7595, 0.3016, 0.8911], ["O", 0.7669, 0.0153, 0.8509], ["O", 0.6004, 0.7112, 0.601], ["O", 0.097, 0.6673, 0.7407], ["O", 0.3856, 0.0473, 0.8378], ["O", 0.4899, 0.1411, 0.5526], ["La", 0.9989, 0.137, 0.7415], ["La", 0.5542, 0.0427, 0.9596], ["O", 0.4191, 0.9246, 0.6256], ["La", 0.4866, 0.8807, 0.7527], ["La", 0.1114, 0.2155, 0.913], ["La", 0.8087, 0.9247, 0.904], ["O", 0.1041, 0.864, 0.5075], ["O", 0.1446, 0.8563, 0.5924], ["La", 0.5386, 0.3884, 0.6681], ["La", 0.0128, 0.9488, 0.5603], ["La", 0.835, 0.4845, 0.8796], ["N", 0.6796, 0.5588, 0.8529], ["La", 0.1591, 0.8505, 0.7402], ["O", 0.673, 0.9413, 0.5469], ["O", 0.1486, 0.1775, 0.7027], ["N", 0.1106, 0.4938, 0.6647], ["O", 0.5191, 0.6509, 0.7883], ["O", 0.4845, 0.0639, 0.7346], ["La", 0.2323, 0.9296, 0.6439], ["N", 0.8972, 0.3172, 0.5501], ["O", 0.2933, 0.5089, 0.8141], ["La", 0.0094, 0.7272, 0.6261], ["La", 0.7796, 0.0141, 0.5981], ["La", 0.3335, 0.6998, 0.8209], ["La", 0.5406, 0.4757, 0.826], ["La", 0.8114, 0.233, 0.9484], ["O", 0.2679, 0.1927, 0.4665], ["N", 0.8135, 0.4709, 0.9458], ["La", 0.3966, 0.2628, 0.5912], ["La", 0.7228, 0.3522, 0.5783], ["O", 0.0125, 0.6141, 0.8312], ["O", 0.0866, 0.5964, 0.4467], ["O", 0.5882, 0.5803, 0.6755], ["O", 0.8348, 0.5362, 0.7426], ["O", 0.4103, 0.2257, 0.6524], ["O", 0.956, 0.097, 0.8029], ["La", 0.2188, 0.6169, 0.6924], ["La", 0.2609, 0.726, 0.9642], ["N", 0.5635, 0.9883, 0.4637], ["O", 0.3125, 0.5546, 0.5439], ["La", 0.4849, 0.9378, 0.5619], ["N", 0.5809, 0.23, 0.9553], ["N", 0.0674, 0.7354, 0.9505], ["La", 0.2214, 0.3223, 0.6692], ["La", 0.9652, 0.2586, 0.4922], ["La", 0.5068, 0.5851, 0.5545], ["O", 0.8569, 0.6521, 0.5018], ["N", 0.4599, 0.763, 0.5341], ["O", 0.3153, 0.6568, 0.6378], ["O", 0.7807, 0.1974, 0.4697], ["La", 0.4375, 0.1175, 0.4926], ["La", 0.8555, 0.1894, 0.8473], ["O", 0.1363, 0.7988, 0.6737], ["N", 0.2168, 0.3207, 0.6053], ["O", 0.8457, 0.0251, 0.725], ["La", 0.1019, 0.448, 0.8354], ["O", 0.036, 0.5101, 0.8988], ["N", 0.7593, 0.3854, 0.6432], ["La", 0.9661, 0.7801, 0.4743], ["O", 0.9352, 0.1376, 0.9055], ["O", 0.2593, 0.9238, 0.9529], ["N", 0.8461, 0.8949, 0.4384], ["O", 0.3866, 0.3842, 0.9712], ["N", 0.5925, 0.4252, 0.7606], ["La", 0.6477, 0.753, 0.8261], ["O", 0.7257, 0.1995, 0.796], ["La", 0.5672, 0.2241, 0.7607], ["La", 0.7255, 0.5839, 0.6284], ["La", 0.3341, 0.2318, 0.8348], ["O", 0.1728, 0.0496, 0.8864], ["O", 0.5486, 0.5763, 0.4929], ["La", 0.575, 0.345, 0.9047], ["O", 0.9905, 0.8832, 0.882], ["O", 0.9926, 0.0704, 0.4605], ["N", 0.88, 0.4075, 0.4499], ["La", 0.9454, 0.511, 0.5391], ["La", 0.2587, 0.7761, 0.5338], ["N", 0.7562, 0.7693, 0.7687], ["La", 0.0075, 0.5039, 0.9607], ["O", 0.2988, 0.9536, 0.7017], ["La", 0.5624, 0.6747, 0.9094], ["N", 0.7021, 0.0279, 0.6545], ["N", 0.7364, 0.5331, 0.5619], ["O", 0.8662, 0.6522, 0.6631], ["O", 0.6136, 0.23, 0.6966], ["La", 0.7527, 0.0083, 0.4843], ["O", 0.2605, 0.6648, 0.9033], ["O", 0.7043, 0.7831, 0.8883], ["O", 0.3586, 0.3956, 0.4403], ["N", 0.1345, 0.1161, 0.9728], ["O", 0.4574, 0.7648, 0.9559], ["La", 0.3451, 0.9282, 0.8847], ["La", 0.8055, 0.9604, 0.7856], ["La", 0.7201, 0.5527, 0.4726], ["O", 0.9991, 0.3064, 0.9605], ["O", 0.1623, 0.0318, 0.7705], ["La", 0.5172, 0.0517, 0.6714], ["La", 0.5754, 0.072, 0.8461], ["La", 0.3835, 0.4515, 0.7576], ["O", 0.8615, 0.8316, 0.5962], ["N", 0.2855, 0.6961, 0.4739], ["La", 0.9254, 0.4735, 0.6875], ["N", 0.5128, 0.2713, 0.8496], ["O", 0.9071, 0.8931, 0.9733], ["La", 0.2945, 0.116, 0.7377], ["La", 0.2388, 0.4993, 0.4874], ["O", 0.3185, 0.7871, 0.7648], ["O", 0.9948, 0.8636, 0.7839], ["N", 0.2067, 0.3374, 0.8746], ["N", 0.9532, 0.0804, 0.6069], ["O", 0.5171, 0.0029, 0.9016], ["La", 0.6526, 0.6139, 0.7383], ["La", 0.0406, 0.2339, 0.5837], ["La", 0.484, 0.742, 0.649], ["O", 0.0752, 0.1205, 0.5329], ["N", 0.7393, 0.0434, 0.9533], ["N", 0.5767, 0.848, 0.6973], ["O", 0.087, 0.4129, 0.5061], ["La", 0.1684, 0.0339, 0.484], ["O", 0.3495, 0.4506, 0.6961], ["O", 0.6059, 0.9402, 0.7994], ["O", 0.2093, 0.8269, 0.8468], ["La", 0.8063, 0.3708, 0.7729], ["O", 0.6268, 0.6246, 0.9724], ["La", 0.7873, 0.2055, 0.6762], ["La", 0.0717, 0.9536, 0.9359], ["La", 0.7596, 0.8799, 0.6912], ["La", 0.9395, 0.6813, 0.7759], ["La", 0.2946, 0.4764, 0.9101], ["La", 0.2108, 0.5217, 0.5992], ["La", 0.4847, 0.7578, 0.4727], ["La", 0.0889, 0.972, 0.8295], ["O", 0.8726, 0.8836, 0.5181], ["O", 0.2094, 0.5282, 0.9662], ["O", 0.5218, 0.4034, 0.602], ["N", 0.0504, 0.6047, 0.5809], ["O", 0.4658, 0.7728, 0.8594], ["O", 0.9225, 0.3711, 0.8281], ["La", 0.0789, 0.7084, 0.8834], ["O", 0.6756, 0.7233, 0.453], ["La", 0.7543, 0.7618, 0.5494]]}, "structure_after_r2scan": {"lattice_angstrom": [[12.272, 0.0, 0.0], [0.0, 12.272, 0.0], [0.0, 0.0, 36.672]], "sites_fractional": [["Ga", 0.9479, 0.9971, 0.4192], ["Ga", 0.2768, 0.2745, 0.4224], ["Ga", 0.9763, 0.4965, 0.4232], ["Ga", 0.194, 0.7039, 0.4295], ["Ga", 0.5227, 0.0052, 0.4155], ["Ga", 0.7871, 0.2929, 0.4278], ["Ga", 0.4518, 0.4767, 0.4114], ["Ga", 0.7529, 0.7884, 0.4186], ["Sb", 0.1195, 0.3736, 0.3817], ["Sb", 0.3784, 0.1286, 0.3793], ["Sb", 0.1109, 0.872, 0.3851], ["Sb", 0.3546, 0.636, 0.3776], ["Sb", 0.6233, 0.3747, 0.3831], ["Sb", 0.864, 0.1439, 0.3757], ["Sb", 0.6217, 0.8755, 0.3707], ["Sb", 0.8664, 0.6324, 0.3794], ["Ga", 0.0035, 0.2512, 0.3351], ["Ga", 0.2454, 0.9941, 0.3387], ["Ga", 0.998, 0.7497, 0.3369], ["Ga", 0.2434, 0.4937, 0.3359], ["Ga", 0.5023, 0.2501, 0.3357], ["Ga", 0.7527, 0.007, 0.3335], ["Ga", 0.493, 0.7443, 0.3334], ["Ga", 0.7473, 0.502, 0.3372], ["Sb", 0.125, 0.125, 0.2928], ["Sb", 0.375, 0.375, 0.2928], ["Sb", 0.125, 0.625, 0.2928], ["Sb", 0.375, 0.875, 0.2928], ["Sb", 0.625, 0.125, 0.2928], ["Sb", 0.875, 0.375, 0.2928], ["Sb", 0.625, 0.625, 0.2928], ["Sb", 0.875, 0.875, 0.2928], ["Ga", 0.0, 0.0, 0.251], ["Ga", 0.25, 0.25, 0.251], ["Ga", 0.0, 0.5, 0.251], ["Ga", 0.25, 0.75, 0.251], ["Ga", 0.5, 0.0, 0.251], ["Ga", 0.75, 0.25, 0.251], ["Ga", 0.5, 0.5, 0.251], ["Ga", 0.75, 0.75, 0.251], ["Sb", 0.125, 0.375, 0.2092], ["Sb", 0.375, 0.125, 0.2092], ["Sb", 0.125, 0.875, 0.2092], ["Sb", 0.375, 0.625, 0.2092], ["Sb", 0.625, 0.375, 0.2092], ["Sb", 0.875, 0.125, 0.2092], ["Sb", 0.625, 0.875, 0.2092], ["Sb", 0.875, 0.625, 0.2092], ["Ga", 0.0, 0.25, 0.1673], ["Ga", 0.25, 0.0, 0.1673], ["Ga", 0.0, 0.75, 0.1673], ["Ga", 0.25, 0.5, 0.1673], ["Ga", 0.5, 0.25, 0.1673], ["Ga", 0.75, 0.0, 0.1673], ["Ga", 0.5, 0.75, 0.1673], ["Ga", 0.75, 0.5, 0.1673], ["Sb", 0.125, 0.125, 0.1255], ["Sb", 0.375, 0.375, 0.1255], ["Sb", 0.125, 0.625, 0.1255], ["Sb", 0.375, 0.875, 0.1255], ["Sb", 0.625, 0.125, 0.1255], ["Sb", 0.875, 0.375, 0.1255], ["Sb", 0.625, 0.625, 0.1255], ["Sb", 0.875, 0.875, 0.1255], ["Ga", 0.0015, 0.9992, 0.0835], ["Ga", 0.2585, 0.2403, 0.084], ["Ga", 0.9992, 0.5019, 0.0817], ["Ga", 0.2506, 0.7493, 0.0829], ["Ga", 0.5019, 0.9988, 0.0807], ["Ga", 0.7478, 0.2528, 0.0808], ["Ga", 0.5095, 0.4935, 0.0842], ["Ga", 0.7529, 0.7481, 0.0827], ["Sb", 0.1337, 0.3661, 0.0442], ["Sb", 0.3816, 0.1277, 0.0358], ["Sb", 0.1254, 0.8762, 0.0409], ["Sb", 0.3843, 0.6188, 0.0436], ["Sb", 0.6322, 0.3878, 0.0368], ["Sb", 0.8823, 0.1261, 0.0404], ["Sb", 0.6359, 0.8738, 0.0384], ["Sb", 0.871, 0.6261, 0.0368], ["Ga", 0.0451, 0.2183, 0.0002], ["Ga", 0.2285, 0.0207, 0.995], ["Ga", 0.9816, 0.771, 0.9944], ["Ga", 0.2871, 0.4601, 0.0043], ["Ga", 0.4891, 0.2882, 0.9929], ["Ga", 0.7896, 0.9795, 0.9955], ["Ga", 0.5286, 0.7215, 0.9998], ["Ga", 0.7314, 0.5304, 0.9839], ["N", 0.3605, 0.2639, 0.7693], ["N", 0.8807, 0.3043, 0.7221], ["O", 0.4588, 0.5041, 0.8932], ["N", 0.3449, 0.0253, 0.5211], ["O", 0.7458, 0.2995, 0.8913], ["O", 0.7506, 0.0013, 0.8503], ["O", 0.6208, 0.689, 0.5961], ["O", 0.0557, 0.6239, 0.7369], ["O", 0.3692, 0.0364, 0.837], ["O", 0.5296, 0.1844, 0.5479], ["La", 0.9807, 0.1427, 0.7415], ["La", 0.543, 0.0379, 0.959], ["O", 0.4343, 0.9242, 0.6224], ["La", 0.467, 0.8744, 0.7474], ["La", 0.1011, 0.2112, 0.9131], ["La", 0.7928, 0.9126, 0.9039], ["O", 0.109, 0.8722, 0.5102], ["O", 0.1357, 0.832, 0.5928], ["La", 0.5254, 0.3854, 0.6604], ["La", 0.011, 0.9492, 0.5633], ["La", 0.825, 0.4884, 0.8765], ["N", 0.6755, 0.5475, 0.8459], ["La", 0.1344, 0.8451, 0.7391], ["O", 0.6687, 0.9377, 0.5432], ["O", 0.1367, 0.193, 0.7064], ["N", 0.1211, 0.499, 0.6645], ["O", 0.5048, 0.6543, 0.7869], ["O", 0.4709, 0.0586, 0.7294], ["La", 0.2492, 0.8789, 0.6436], ["N", 0.8726, 0.3038, 0.5451], ["O", 0.2698, 0.5119, 0.8133], ["La", 0.99, 0.7243, 0.6284], ["La", 0.7663, 0.0257, 0.5954], ["La", 0.3219, 0.696, 0.8171], ["La", 0.5286, 0.4686, 0.8251], ["La", 0.8018, 0.2296, 0.9471], ["O", 0.2684, 0.2047, 0.4664], ["N", 0.8109, 0.4809, 0.9446], ["La", 0.3739, 0.2592, 0.5845], ["La", 0.6855, 0.3272, 0.5641], ["O", 0.9737, 0.6009, 0.8408], ["O", 0.0801, 0.5978, 0.4451], ["O", 0.5956, 0.5701, 0.6689], ["O", 0.817, 0.5396, 0.7475], ["O", 0.3995, 0.2249, 0.6449], ["O", 0.9429, 0.0916, 0.803], ["La", 0.2241, 0.6176, 0.6957], ["La", 0.252, 0.7273, 0.967], ["N", 0.5554, 0.9968, 0.4634], ["O", 0.2808, 0.5678, 0.5428], ["La", 0.4819, 0.944, 0.5577], ["N", 0.5704, 0.2258, 0.9552], ["N", 0.0567, 0.7309, 0.9516], ["La", 0.2166, 0.3232, 0.6681], ["La", 0.9562, 0.2521, 0.4897], ["La", 0.5017, 0.5772, 0.5516], ["O", 0.8575, 0.6572, 0.503], ["N", 0.4502, 0.7669, 0.5324], ["O", 0.3228, 0.7035, 0.6474], ["O", 0.7715, 0.1955, 0.4665], ["La", 0.4493, 0.1454, 0.491], ["La", 0.8379, 0.1834, 0.847], ["O", 0.1133, 0.7849, 0.6765], ["N", 0.1992, 0.328, 0.6032], ["O", 0.8436, 0.0129, 0.7249], ["La", 0.0917, 0.4419, 0.8367], ["O", 0.0607, 0.5052, 0.9018], ["N", 0.712, 0.3602, 0.6307], ["La", 0.9685, 0.787, 0.4771], ["O", 0.9236, 0.1363, 0.9051], ["O", 0.2473, 0.9236, 0.9534], ["N", 0.8459, 0.8947, 0.4392], ["O", 0.3784, 0.3799, 0.974], ["N", 0.5745, 0.4195, 0.7613], ["La", 0.6293, 0.7504, 0.8266], ["O", 0.7099, 0.1902, 0.7953], ["La", 0.5545, 0.2158, 0.7576], ["La", 0.7372, 0.5539, 0.6243], ["La", 0.3211, 0.2214, 0.8339], ["O", 0.1588, 0.0429, 0.8865], ["O", 0.5222, 0.5718, 0.4869], ["La", 0.5598, 0.3377, 0.9039], ["O", 0.977, 0.876, 0.8834], ["O", 0.9976, 0.0709, 0.4598], ["N", 0.8716, 0.4088, 0.4489], ["La", 0.9245, 0.4989, 0.5355], ["La", 0.2527, 0.7639, 0.5345], ["N", 0.7468, 0.7613, 0.7737], ["La", 0.0018, 0.5042, 0.9609], ["O", 0.2829, 0.9398, 0.7033], ["La", 0.535, 0.6762, 0.9113], ["N", 0.6929, 0.0311, 0.6527], ["N", 0.6999, 0.5123, 0.544], ["O", 0.8556, 0.6389, 0.6655], ["O", 0.5994, 0.232, 0.6933], ["La", 0.7465, 0.0065, 0.4834], ["O", 0.261, 0.6712, 0.9076], ["O", 0.6853, 0.7712, 0.89], ["O", 0.3548, 0.4001, 0.439], ["N", 0.1257, 0.1152, 0.9739], ["O", 0.4498, 0.7716, 0.9597], ["La", 0.3294, 0.9205, 0.8848], ["La", 0.788, 0.9542, 0.7846], ["La", 0.7096, 0.5488, 0.4774], ["O", 0.9881, 0.3041, 0.9614], ["O", 0.1465, 0.0201, 0.7688], ["La", 0.5084, 0.0621, 0.667], ["La", 0.5587, 0.0621, 0.8442], ["La", 0.3733, 0.442, 0.7568], ["O", 0.8502, 0.8406, 0.599], ["N", 0.2729, 0.7001, 0.4724], ["La", 0.9507, 0.5028, 0.7005], ["N", 0.4975, 0.2602, 0.8497], ["O", 0.8974, 0.8883, 0.9759], ["La", 0.2774, 0.1079, 0.7365], ["La", 0.2265, 0.5003, 0.4852], ["O", 0.2918, 0.7603, 0.7577], ["O", 0.9858, 0.8503, 0.7853], ["N", 0.1989, 0.3282, 0.8738], ["N", 0.9364, 0.086, 0.6054], ["O", 0.5028, 0.9964, 0.9015], ["La", 0.6455, 0.62, 0.7375], ["La", 0.0176, 0.2393, 0.5834], ["La", 0.51, 0.7382, 0.6458], ["O", 0.0666, 0.1249, 0.5348], ["N", 0.7297, 0.0369, 0.9528], ["N", 0.5823, 0.8252, 0.699], ["O", 0.0766, 0.4136, 0.5063], ["La", 0.1741, 0.0468, 0.4893], ["O", 0.3465, 0.4484, 0.6946], ["O", 0.5848, 0.9366, 0.7947], ["O", 0.195, 0.8173, 0.8455], ["La", 0.7853, 0.3695, 0.7736], ["O", 0.6172, 0.6253, 0.9739], ["La", 0.7752, 0.2198, 0.6719], ["La", 0.0565, 0.9527, 0.9365], ["La", 0.7598, 0.886, 0.6865], ["La", 0.9182, 0.6733, 0.7832], ["La", 0.2784, 0.4761, 0.9108], ["La", 0.1743, 0.5151, 0.5978], ["La", 0.4769, 0.7515, 0.4706], ["La", 0.0742, 0.966, 0.8292], ["O", 0.8758, 0.8909, 0.5202], ["O", 0.2052, 0.5296, 0.9687], ["O", 0.4793, 0.4111, 0.5931], ["N", 0.9957, 0.5807, 0.5868], ["O", 0.4496, 0.7689, 0.8592], ["O", 0.9104, 0.3618, 0.8284], ["La", 0.0736, 0.7048, 0.8853], ["O", 0.6719, 0.7268, 0.4565], ["La", 0.7519, 0.7642, 0.5497]]}, "definitions": "The barrier for holes is the channel's valence edge less the insulator's, and that for electrons is the insulator's conduction edge less the channel's. By our own rule, the glass's valence edge passes over one filled level for every 20 anions, which in oxides usually puts it 0.2 to 0.7 eV under the highest, and with nitrogen can put it further. Its conduction edge passes over up to as many empty levels that are spread over fewer than ten atoms.", "run_times": ["r²SCAN and HSE06 on the channel's crystal in our DFT code (8 atoms): 64 s on 16 vCPUs (AMD EPYC).", "melt, quench and vibrations of the glass with PET-MAD, 6 runs (92 atoms): 809 to 1,671 s each on 4 vCPUs (AMD EPYC, Intel Xeon).", "r²SCAN relaxation of the glass in our DFT code, 6 runs (92 atoms): 412 to 1,314 s each on 16 vCPUs (AMD EPYC).", "levels of the glass in our DFT code, once with HSE06 and twice with dielectric-dependent PBE0, 6 runs (92 atoms): 327 to 481 s each on 16 vCPUs (AMD EPYC).", "melt and quench of the insulator on the channel with PET-MAD, 10 runs (239 atoms): 1,060 to 2,718 s each on 16 vCPUs (AMD EPYC).", "r²SCAN relaxation of the stack in our DFT code, 10 runs (239 atoms): 495 to 1,188 s each on 16 vCPUs (AMD EPYC, Intel Xeon)."]}